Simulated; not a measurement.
{"formula": "V8Ga", "space_group": "Fmmm", "property": "Bader charges", "method": {"name": "r²SCAN, with Bader's analysis of the density", "program": "our DFT code", "known_error": "In our tests on over 100 crystals, our DFT code's and VASP's mean charges of an element differed by 0.01 e in the median, and by about 0.3 e at most, in perchlorates, where our DFT code's match a calculation with all the electrons."}, "notes": ["Sites are numbered by element in the order of the structure's list, and are given only where an element's atoms differ by 0.05 e or more.", "A Bader charge is not an oxidation state: in a salt it's usually smaller, and in an alloy it also counts how the atoms share the space.", "Our own script averages the atoms' charges, and gives any maximum of the density on a bond between two like atoms of a non-metal or metalloid to those atoms.", "Electrons between the atoms, as in an electride, count as an atom's unless the density has a maximum there.", "The remaining notes are on the crystal's structure and ground state.", "r²SCAN can give a metal moments that are too large, or that the real one lacks, and can choose the wrong order."], "caution": "The crystal's structure or ground state is in some doubt; see the notes after the results.", "structure": {"cell": {"a": 4.229, "b": 9.031, "c": 12.838}, "sites": [["V", "8h", 0, 0.3241, 0], ["V", "8i", 0, 0, 0.3388], ["V", "16m", 0, 0.1636, 0.1713], ["Ga", "4a", 0, 0, 0]], "relaxed_in": "r²SCAN", "starting_structure": "a calculated one from the Alexandria database"}, "values": {"mean_charges_e": {"V": 0.13, "Ga": -1.01}, "charges_of_unlike_sites_e": {"V1": 0.14, "V2": 0.08, "V3": 0.14}, "mean_basin_volumes_Å3": {"V": 13.2, "Ga": 17.1}}, "ground_state": {"method": "r²SCAN", "program": "our DFT code", "energy_above_hull_meV_per_atom": 41, "magnetic_order": "ferrimagnetic", "kind_of_order_is_decided_in_this_method": false}, "notes_on_the_results": {"notes": ["The remaining notes are on the crystal's structure and ground state.", "Another structure of this formula, one from Alexandria in space group I4/mmm, lies 7 meV per atom below the crystal.", "The magnetic order is undecided, since the lowest states are too close to rank with confidence.", "In its magnetic order, a distortion strains the crystal by up to 0.9% and shifts atoms by up to 0.02 Å, which is averaged out in the structure that is given."]}, "run_times": {"this_property": ["Our DFT code, r²SCAN single point with Bader charges (9 atoms, 768 k-points, spin-polarised): 90 s on 16 vCPUs (Intel Xeon)."]}}